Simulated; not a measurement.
{"formula": "GeS2", "space_group": "I-42d", "property": "infrared spectrum", "method": {"name": "r²SCAN, from the harmonic vibrations at Γ and the Born charges", "program": "dft", "known_error": "In our tests of r²SCAN on 200 measured infrared and Raman lines of 41 crystals, half of the frequencies were within 1.6% and nine in ten within 7%, soft ones worst, but no intensity was compared with a measurement."}, "notes": ["By symmetry, the optical modes are A1 + 2B1, seen in Raman spectra alone; 2B2 + 4E, seen in both Raman and infrared spectra; and 2A2, seen in neither.", "The lines are at their harmonic, transverse frequencies. Stability away from Γ wasn't calculated. Intensities are areas, averaged over directions and for a mole of the formula as it's written. A relative one has the largest as 100, and is null where symmetry forbids the line. Brackets give the direction of the field that is absorbed. Only the main shares of the kinetic energy are given. A line with no motion named may still stretch bonds.", "The remaining notes are on the crystal's structure and ground state.", "The measured crystal that matches it was made under high pressure, and may be only metastable at normal pressure.", "A real form can lie above another if it is made at high pressure or temperature. DFT can also misrank two forms, as r²SCAN puts rutile above anatase, and hcp Co above bcc.", "The gap in r²SCAN is typically 20 to 30% too narrow, by our tests."], "caution": "The crystal's structure or ground state is in some doubt; see the notes after the results.", "structure": {"cell": {"a": 5.676, "c": 9.021}, "sites": [["Ge", "4a", 0, 0, 0], ["S", "8d", 0.2282, 0.25, 0.125]], "relaxed_in": "r²SCAN", "starting_structure": "a measured one from the Crystallography Open Database"}, "values": {"infrared_active_lines": 6, "strongest_line_cm-1": 372, "its_intensity_km_per_mol": 551, "total_intensity_km_per_mol": 912, "highest_polar_longitudinal_frequency_cm-1": 420, "lines": [{"frequency_cm-1": 102, "symmetry": "E (⊥ c)", "relative_intensity": 3, "raman_active": true, "kinetic_energy": "S 91%"}, {"frequency_cm-1": 155, "symmetry": "A2", "relative_intensity": null, "raman_active": false, "kinetic_energy": "S 100%"}, {"frequency_cm-1": 156, "symmetry": "B2 (∥ c)", "relative_intensity": 15, "raman_active": true, "kinetic_energy": "S 72%, Ge 28%"}, {"frequency_cm-1": 162, "symmetry": "E (⊥ c)", "relative_intensity": 6, "raman_active": true, "kinetic_energy": "Ge 70%, S 30%"}, {"frequency_cm-1": 201, "symmetry": "B1", "relative_intensity": null, "raman_active": true, "kinetic_energy": "Ge 79%, S 21%"}, {"frequency_cm-1": 299, "symmetry": "A1", "relative_intensity": null, "raman_active": true, "kinetic_energy": "S 100%"}, {"frequency_cm-1": 369, "symmetry": "B2 (∥ c)", "relative_intensity": 41, "raman_active": true, "kinetic_energy": "S 81%, Ge 19%", "motion": "stretches Ge–S"}, {"frequency_cm-1": 372, "symmetry": "E (⊥ c)", "relative_intensity": 100, "raman_active": true, "kinetic_energy": "S 63%, Ge 37%", "motion": "stretches Ge–S"}, {"frequency_cm-1": 376, "symmetry": "B1", "relative_intensity": null, "raman_active": true, "kinetic_energy": "S 79%, Ge 21%", "motion": "stretches Ge–S"}, {"frequency_cm-1": 376, "symmetry": "A2", "relative_intensity": null, "raman_active": false, "kinetic_energy": "S 100%", "motion": "stretches Ge–S"}, {"frequency_cm-1": 404, "symmetry": "E (⊥ c)", "relative_intensity": 0, "raman_active": true, "kinetic_energy": "S 70%, Ge 30%", "motion": "stretches Ge–S"}]}, "ground_state": {"method": "r²SCAN", "program": "dft", "energy_above_hull_meV_per_atom": 7, "magnetic_order": "none"}, "notes_on_the_results": {"notes": ["The Born charges, as means over directions and each element's atoms, are 3.02 for Ge and −1.51 for S.", "The remaining notes are on the crystal's structure and ground state.", "Its volume ends 6% larger than in the measured structure from which it began, which is beyond the usual error.", "The crystal lies 7 meV per atom above another structure of this formula, a measured one (COD 2106673) in space group P2_1/c, whose strongest bonds, judged by their lengths, form layers."]}, "run_times": {"this_property": ["r²SCAN DFPT Γ-point phonons, permittivity and Born charges with their ground state (6 atoms, 75 k-points, 144-point k-mesh for the field's response in a reduced basis): 3.2 min on 4 vCPUs (AMD EPYC)."]}}